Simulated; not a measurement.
{"formula": "Na2NiVS4", "space_group": "P-1", "property": "electric field gradients and quadrupole couplings", "method": {"name": "r²SCAN", "program": "our DFT code", "known_error": "In our tests on 74 crystals, none a known magnet or with a U, 83 quadrupole couplings lay typically 10% from the measured ones, but small ones can be far off, and in four salts with nearly degenerate d orbitals Fe's Mössbauer splittings were mostly 1.6 to 3 times too large."}, "notes": ["The gradients are for atoms at rest. Vzz is the tensor's principal value of largest size. A coupling is the size of eQVzz/h, for the isotope's tabulated quadrupole moment Q (Stone, IAEA, INDC(NDS)-0833, 2021). A site's number counts its element's sites in the structure's order.", "The gradient at Ni is less sure than the known error says. In our repeats of gradients over 0.3 × 10²¹ V/m² that passed our other checks, our DFT code's and VASP's sizes differed by over a quarter at 17 of 48 sites of Ni and 12 of 44 of Ir, against 4% of all others.", "The gradients are those of the magnetic state, whose order, uneven filling of the orbitals or slight distortion can give a site a gradient or an asymmetry that the structure's symmetry forbids. Where it makes a site's atoms differ, the largest is given. An NQR line leaves out the hyperfine field of that order, which would split it.", "The remaining notes are on the crystal's structure and ground state.", "r²SCAN's large moments can open a gap in a chalcogenide or pnictide of Fe, Co or Ni that is really a metal, as FeSe is, though a real gap may also be over twice as wide.", "r²SCAN can choose the wrong magnetic order, or give one to a crystal that really has none."], "caution": "Some of these results are doubtful; see the notes after them.", "values": {"sites": {"Na1": {"Vzz_1e21_V_per_m2": 0.38, "asymmetry": 0.86, "Vzz_axis": "at 77° to its shortest bond (to S)", "isotope": "23Na", "quadrupole_coupling_size_MHz": 0.96, "highest_NQR_line_MHz": 0.536}, "Na2": {"Vzz_1e21_V_per_m2": -0.27, "asymmetry": 0.97, "Vzz_axis": "at 50° to its shortest bond (to S)", "isotope": "23Na", "quadrupole_coupling_size_MHz": 0.681, "highest_NQR_line_MHz": 0.39}, "Ni": {"Vzz_1e21_V_per_m2": -15.1, "asymmetry": 0.29, "isotope": "61Ni", "quadrupole_coupling_size_MHz": 59.1, "highest_NQR_line_MHz": 30.0}, "V": {"Vzz_1e21_V_per_m2": -3.07, "asymmetry": 0.93, "isotope": "51V", "quadrupole_coupling_size_MHz": 3.86, "highest_NQR_line_MHz": 0.75}, "S1": {"Vzz_1e21_V_per_m2": 2.19, "asymmetry": 0.44, "isotope": "33S", "quadrupole_coupling_size_MHz": 3.67, "highest_NQR_line_MHz": 1.89}, "S2": {"Vzz_1e21_V_per_m2": 4.88, "asymmetry": 0.58, "isotope": "33S", "quadrupole_coupling_size_MHz": 8.19, "highest_NQR_line_MHz": 4.32}, "S3": {"Vzz_1e21_V_per_m2": 5.39, "asymmetry": 0.64, "isotope": "33S", "quadrupole_coupling_size_MHz": 9.04, "highest_NQR_line_MHz": 4.82}, "S4": {"Vzz_1e21_V_per_m2": 2.41, "asymmetry": 0.52, "isotope": "33S", "quadrupole_coupling_size_MHz": 4.05, "highest_NQR_line_MHz": 2.11}}}, "structure": {"cell": {"a": 5.368, "b": 6.265, "c": 10.799, "alpha": 89.83, "beta": 82.6, "gamma": 72.83}, "sites": [["Na", "2i", 0.0231, 0.2544, 0.1321], ["Na", "2i", 0.3912, 0.8062, 0.5988], ["Ni", "2i", 0.0507, 0.7233, 0.26], ["V", "2i", 0.4592, 0.27, 0.745], ["S", "2i", 0.1946, 0.9852, 0.345], ["S", "2i", 0.2099, 0.4137, 0.6051], ["S", "2i", 0.2207, 0.1282, 0.8802], ["S", "2i", 0.4174, 0.4717, 0.1726]], "relaxed_in": "r²SCAN", "starting_structure": "a calculated one, made by putting other elements into a structure from the Materials Project or the Crystallography Open Database and relaxing it with the learned potential PET-OMat"}, "ground_state": {"method": "r²SCAN", "program": "our DFT code", "energy_above_hull_meV_per_atom": 27, "magnetic_order": "antiferromagnetic"}, "notes_on_the_results": {"notes": ["Where the asymmetry is near 1, Vzz's sign and axis say little.", "The remaining notes are on the crystal's structure and ground state.", "The crystal's relaxation began in space group Fddd with 16 atoms in the primitive cell, and didn't keep that symmetry."]}, "run_times": {"this_property": ["Our DFT code, r²SCAN single point with electric field gradients (32 atoms, 80 k-points, spin-polarised): 5.3 min on 16 vCPUs (Intel Xeon)."]}}